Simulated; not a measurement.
{"material": "amorphous Ga₀.₉B₀.₁O₁.₅ on GaN", "family": "amorphous insulators on GaN and silicon carbide", "design": {"channel": "GaN", "host": "Ga", "guest": "B", "share": 0.1, "nitrogen": 0}, "what": "band alignment of amorphous Ga₀.₉B₀.₁O₁.₅ on GaN(0001)", "method": "The line-up is the mean of 10 stacks in r²SCAN, and the insulator's edges are the median of 6 vibrating cells in dielectric-dependent PBE0. All were quenched with the learned potential PET-MAD. The channel's edges are HSE06's, with spin–orbit coupling. The code is our DFT code, but for the channel's lattice and spin–orbit shift and the permittivity, which are VASP's. The interfaces are abrupt, with no interlayer. A stack has a gap if r²SCAN gives it over 0.3 eV at its one k-point. The others are averaged in, and the barriers are unsound if they are the majority. The optical permittivity is from r²SCAN in VASP.", "check_against_measurements": {"summary": "Barriers for holes were compared with 18 photoemission values from three groups, mostly of simple oxides on GaN. A change of insulator within one group's values was 0.63 eV off, against 1.03 eV for predicting no change, but among the metal oxides alone it was hardly better than predicting no change. Barriers for electrons failed the same check (1.6 eV off, no better than no change), and oxynitrides, the interface's own dipole and the other properties are unchecked.", "properties": {"barrier for holes": {"bar": "missed, with an error in a change of 0.63 eV, where 0.5 was allowed and predicting no change gives 1.03", "least_change_taken_as_resolved": "0.65 eV"}}, "failed": {"barrier for electrons": "an error in a change of 1.63 eV, against a bar of 0.50 and 1.60 for predicting no change"}}, "known_limit": "Against 12 measured cases on GaN and SiC, ten of this method's conduction edges were within about 0.8 eV, as often high as low. MgO's was about 3 eV too low, and that of an oxide of Al and Ti 1.5 eV too high. So a change in the barrier for electrons between insulators was no better than predicting none.", "caveats": ["By our own rule, a cell is partly crystallised if its cations' strongest Bragg peak is over half a perfect crystal's. Glassy ones have 0.15 to 0.4 of it, and some lie between.", "The hybrid's gaps of these glasses can miss those of real films by about 2 eV either way. Silica's is 9.9 eV against a measured 8.9 (Afanas'ev and Stesmans, 2000), and MgO's barriers on GaN are 2.3 eV for holes and 0.1 for electrons, against a measured 1.2 and 2.8 (Supardan and colleagues, 2019)."], "against_photoemission": "This very pair wasn't compared. In the check's Ga₂O₃ on GaN, the insulator's conduction edge over the channel's valence edge is 0.38 eV below one group's measured value, and the barrier for holes is within 0.1 eV of one group's measured value. This design may miss by another amount.", "percent_of_stacks_with_a_gap": 100.0, "channel_gap_ev": 3.154, "values": {"electron_barrier_ev": 0.541, "hole_barrier_ev": 1.433, "insulator_gap_ev": 5.128, "density_g_cm3": 4.685, "optical_permittivity": 3.257}, "standard_errors_of_sampling": {"electron_barrier_ev": 0.124, "hole_barrier_ev": 0.113, "insulator_gap_ev": 0.095, "density_g_cm3": 0.068, "optical_permittivity": 0.047}, "partly_crystallised_but_counted_with_the_rest": {"stacks": "0 of 10", "cells_of_the_glass": "0 of 6"}, "definitions": "The barrier for holes is the channel's valence edge less the insulator's, and that for electrons is the insulator's conduction edge less the channel's. By our own rule, the glass's valence edge passes over one filled level for every 20 anions, which in oxides usually puts it 0.2 to 0.7 eV under the highest, and with nitrogen can put it further. Its conduction edge passes over up to as many empty levels that are spread over fewer than ten atoms.", "run_times": ["r²SCAN and HSE06 on the channel's crystal in our DFT code (4 atoms): 11 s on 16 vCPUs (Intel Xeon).", "melt, quench and vibrations of the glass with PET-MAD, 6 runs (125 atoms): 2,130 to 3,550 s each on 4 vCPUs (AMD EPYC).", "r²SCAN relaxation of the glass in our DFT code, 6 runs (125 atoms): 171 to 814 s each on 16 vCPUs (AMD EPYC, Intel Xeon).", "levels of the glass in our DFT code, once with HSE06 and twice with dielectric-dependent PBE0, 6 runs (125 atoms): 427 to 790 s each on 16 vCPUs (AMD EPYC, Intel Xeon).", "melt and quench of the insulator on the channel with PET-MAD, 10 runs (307 atoms): 1,586 to 2,294 s each on 16 vCPUs (AMD EPYC).", "r²SCAN relaxation of the stack in our DFT code, 10 runs (397 atoms): 339 to 1,345 s each on 16 vCPUs (Intel Xeon)."]}